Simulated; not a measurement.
{"formula": "C3H14F5N", "space_group": "P-1", "property": "effective masses", "method": {"name": "r²SCAN+rVV10 without spin–orbit coupling or phonons, as the bare bands' conductivity masses, averaged over each edge's carriers at 300 K", "program": "The DFT code and BoltzTraP2 26.3.1"}, "notes": ["A carrier's mass is the harmonic mean over directions.", "The distance to the next band is the least at one k-point, among the states within 0.1 eV of the edge.", "Coordinates of k are in the reciprocal axes of the conventional cell.", "The remaining notes are on the crystal's structure and ground state.", "In a crystal of molecules, the gap in r²SCAN+rVV10 was typically 35 to 45% narrower than by G₀W₀ in our tests."], "caution": "Some of these results are doubtful; see the notes after them.", "structure": {"cell": {"a": 6.116, "b": 6.58, "c": 9.887, "alpha": 84.34, "beta": 71.8, "gamma": 88.29}, "sites": [["C", "2i", 0.024, 0.1064, 0.2933], ["C", "2i", 0.1159, 0.5463, 0.7481], ["C", "2i", 0.2961, 0.378, 0.1606], ["H", "2i", 0, 0.0659, 0.1947], ["H", "2i", 0.0733, 0.3865, 0.7523], ["H", "2i", 0.0959, 0.3654, 0.3707], ["H", "2i", 0.1354, 0.5812, 0.849], ["H", "2i", 0.1316, 0.9235, 0.6168], ["H", "2i", 0.1674, 0.0226, 0.314], ["H", "2i", 0.2717, 0.5855, 0.6605], ["H", "2i", 0.2448, 0.9172, 0.9687], ["H", "2i", 0.279, 0.3333, 0.0613], ["H", "2i", 0.3022, 0.7037, 0.3908], ["H", "2i", 0.3259, 0.5415, 0.1522], ["H", "2i", 0.4338, 0.2921, 0.1872], ["H", "2i", 0.4038, 0.2097, 0.5308], ["H", "2i", 0.4293, 0.1418, 0.7894], ["N", "2i", 0.0768, 0.3283, 0.2765], ["F", "2i", 0.1413, 0.6569, 0.4233], ["F", "2i", 0.1416, 0.8065, 1.0148], ["F", "2i", 0.4115, 0.0874, 0.8914], ["F", "2i", 0.3719, 0.2073, 0.441], ["F", "2i", 0.4728, 0.225, 0.6567]], "relaxed_in": "r²SCAN+rVV10", "starting_structure": "a calculated one from the Materials Project"}, "values": {"electron_mass_mₑ": 0.8, "electron_masses_by_direction_mₑ": {"at 20° from [11−1]": 0.72, "at 16° from [1−10]": 0.8, "at 12° from [011]": 0.91}, "electron_density_of_states_mass_mₑ": 0.79, "effective_density_of_conduction_states_at_300_K_per_cm3": 1.8e+19, "conduction_bottom_at": "Γ", "distance_to_the_next_conduction_band_eV": 1.08, "hole_mass_mₑ": 11, "hole_masses_by_direction_mₑ": {"at 22° from b": 6.7, "at 13° from a": 9.5, "at 11° from [11−1]": 37}, "hole_density_of_states_mass_mₑ": 10, "effective_density_of_valence_states_at_300_K_per_cm3": 8.2e+20, "valence_top_at": "zone-boundary point k = (0, 0.5, 0.5)", "distance_to_the_next_valence_band_eV": 0.0}, "ground_state": {"method": "r²SCAN+rVV10", "program": "dft", "energy_above_hull_meV_per_atom": 66, "magnetic_order": "none"}, "notes_on_the_results": {"notes": ["HSE06 puts the valence top at Γ, so the holes' masses may differ from these.", "The remaining notes are on the crystal's structure and ground state.", "The crystal's relaxation moved far from the starting structure."], "on_the_method": {"known_error": "We have no test on crystals of molecules or on bands as narrow as its holes', whose masses depend strongly on the functional, and whose real carriers often hop as small polarons."}}, "run_times": {"this_property": ["r²SCAN+rVV10 single point with band energies, 6 runs (46 atoms, 24 k-points): from 9 s (bands at 1 k-point) to 47 s (bands at 320 k-points) on 16 vCPUs (Intel Xeon), summing to 2.5 min.", "BoltzTraP2, band interpolation and Boltzmann transport (46 atoms, 12 bands, 554 irreducible k-points): 10 s on 4 vCPUs (Intel Xeon).", "Together these used 41 vCPU-minutes."]}}